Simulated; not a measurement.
{"formula": "Li2Ge2O5", "space_group": "Ccc2", "property": "relaxed structure and formation energy", "method": {"name": "r²SCAN", "program": "dft", "known_error": "On oxides and halides in our tests, it missed measured formation enthalpies by 0.07 eV per atom and volumes by 1% on average. Its competing phases and elements may have used any of our builds. Put on one zero, their energies agreed within 0.13 meV per atom in nine of ten, but about one magnetic run in fifty ended in another state."}, "notes": ["A learned potential took the relaxation's first steps, and DFT finished it. No distortion of lower symmetry was looked for, except any that an order of spins or orbitals brings, so the crystal may be unstable against one.", "The hull is built from a list of measured and predicted phases of these elements, in the same method. Most of those were relaxed by a learned potential and then loosely by DFT, which in a few left the potential's cell as it was.", "A label such as O1 counts that element's sites, in the structure's order.", "The formation energy is relative to bcc Li, diamond Ge and O₂ molecules.", "Our list of phases has no other structure of this formula, so none was compared.", "The relaxed crystal is itself among the listed phases, one from the Materials Project.", "The gap in r²SCAN is typically 20 to 30% too narrow, by our tests."], "values": {"formation_energy_eV_per_atom": -2.003, "energy_above_hull_meV_per_atom": 26, "cohesive_energy_eV_per_atom": 4.79, "band_gap_eV": 4.13, "gap_is_direct": false, "least_direct_gap_eV": 4.27, "density_g_per_cm3": 3.52, "volume_Å3_per_atom": 12.53, "magnetic_order": "none", "dimensions_of_bonding": 3, "is_polar": true, "nearest_neighbours_Å": {"Ge–O": 1.7, "Li–O": 1.93}, "neighbours": {"Li": "4 O at 1.93 to 2.01 Å [LiO₄ tetrahedron, angles 92 to 120°]", "Ge": "4 O at 1.70 to 1.79 Å [GeO₄ tetrahedron, angles 104 to 113°]", "O1": "2 Ge at 1.74 Å (150° apart)", "O2": "2 Ge at 1.78 and 1.79 Å (122° apart) and 1 Li at 2.01 Å", "O3": "1 Ge at 1.70 Å and 3 Li (1 at 1.93, 1 at 1.94 and 1 at 1.95 Å)"}, "shortest_distances_of_other_pairs_Å": {"Li–Li": 2.46, "Li–Ge": 3.04, "Ge–Ge": 3.13}, "lowest_mixture_of_other_formulas": [{"formula": "Li2GeO3", "space_group": "C2/c", "share_of_atoms": 0.667, "formation_energy_eV_per_atom": -2.133, "structure_is_by_analogy": true}, {"formula": "GeO2", "space_group": "P4_2/mnm", "share_of_atoms": 0.333, "formation_energy_eV_per_atom": -1.818, "structure_is_from": "the Materials Project"}], "energy_above_that_mixture_meV_per_atom": 26}, "structure": {"cell": {"a": 5.945, "b": 15.299, "c": 4.959}, "sites": [["Li", "8d", 0.1499, 0.0553, 0], ["Ge", "8d", 0.1602, 0.3541, 0.4949], ["O", "4c", 0.25, 0.25, 0.4032], ["O", "8d", 0.113, 0.3653, 0.8471], ["O", "8d", 0.1609, 0.0666, 0.3868]], "relaxed_in": "r²SCAN", "before_relaxation": {"source": "a calculated one from the Materials Project", "space_group": "Ccc2", "cell": {"a": 5.942, "b": 15.293, "c": 4.949}, "sites": [["Li", "8d", 0.1491, 0.0555, 0], ["Ge", "8d", 0.1608, 0.3543, 0.4941], ["O", "4c", 0.25, 0.25, 0.4008], ["O", "8d", 0.1138, 0.3654, 0.8478], ["O", "8d", 0.1599, 0.0661, 0.3862]]}}, "notes_on_the_results": {"notes": ["Through its 4 O, Li shares an edge with 1 Li, and corners with 4 Li (Li–O–Li 102 to 104°) and 5 Ge. Through its 4 O, Ge shares corners with 5 Li and 3 Ge (Ge–O–Ge 122 to 150°).", "The Li₂GeO₃ in the mixture lies 5 meV per atom below a measured form, which is in space group Cmc2_1 (COD 8103600).", "No moments survive from a start with parallel spins.", "The band gap is indirect, from the zone-boundary point k = (0, 1, 0) to Γ. The least direct gap lies at Γ. Here k is in the reciprocal axes of the conventional cell."]}, "run_times": {"relaxation_and_ground_state": ["r²SCAN single point (18 atoms, 48 k-points, spin-polarised): 30 s on 4 vCPUs (Intel Xeon Platinum 8488C).", "r²SCAN single point (18 atoms, 200 k-points): 12 s on 16 vCPUs (Intel Xeon).", "r²SCAN relaxation (18 atoms, 48 k-points, 5 steps): 26 s on 4 vCPUs (Intel Xeon 6975P-C).", "r²SCAN single point with band energies, 2 runs (18 atoms, 48 k-points): 20 s (bands at 8 k-points) and 29 s (bands at 63 k-points) on 4 vCPUs (Intel Xeon).", "Together these used 10 vCPU-minutes."]}}